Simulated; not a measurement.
{"formula": "InSiSe3", "space_group": "P-31m", "property": "point defect", "of": {"defect": "interstitial H"}, "method": {"name": "HSE06 supercell at one k-point, with the atoms held where r²SCAN+rVV10 left them after a search in PBEsol, and corrected for its size", "program": "VASP 6.6.1, with our DFT code for the band gap and the permittivities, and pydefect 0.10.1 for the correction", "known_error": "Hydrogen's levels were 0.09 eV from measured ones on average in eight semiconductors."}, "notes": ["Charges from +1 to −1 were calculated, in a supercell of 60 atoms whose images lie 11.3 Å apart. There, at one mean-value k-point, away from Γ, VASP relaxed twelve defect structures with PBEsol, and then, with r²SCAN+rVV10, the best at each charge that the defect held. A relaxation stops, often at its first step in the second functional, once it is predicted to gain under 4 meV more in the first or 8 meV in the second, and that gain is counted. One that runs out of steps may have up to 50 meV left. The size correction (after Kumagai and Oba) uses a static permittivity of 6.4 to 16.7 by axis.", "Only its likeliest places were calculated, so a lower one may have been missed. Only the nearest neighbours are listed, so longer bonds may be left out.", "The remaining notes are on the crystal's structure and ground state.", "The gap in r²SCAN+rVV10 is typically 20 to 30% too narrow, by our tests."], "values": {"host_band_gap_eV": 1.64, "stable_charges": [1, -1], "transition_levels": [{"charges": "+1/-1", "above_valence_band_eV": 1.44, "below_conduction_band_eV": 0.2}]}, "structure": {"cell": {"a": 6.519, "c": 6.788}, "sites": [["In", "2c", "1/3", "2/3", 0], ["Si", "2e", 0, 0, 0.1677], ["Se", "6k", 0.3362, 0, 0.2608]], "relaxed_in": "r²SCAN+rVV10", "starting_structure": "a calculated one, made by putting other elements into a structure from the Materials Project or the Crystallography Open Database and relaxing it with the learned potential PET-OMat"}, "ground_state": {"method": "r²SCAN+rVV10", "program": "our DFT code", "energy_above_hull_meV_per_atom": 0, "magnetic_order": "none"}, "notes_on_the_results": {"notes": ["VASP then ran HSE06 on three of the defect's structures and on the perfect cell, with the atoms held. Those are the states that were stable in r²SCAN or might become so, and the hybrid hasn't tested any other charge. The valence-band top is the perfect cell's highest level, moved by r²SCAN's step from its k-point to the true top, and the gap of 1.6 eV is HSE06's by our DFT code.", "As the Fermi level rises through the gap, the defect's charge goes from +1 to −1. (+1/−1) lies 1.44 eV above the valence-band top and 0.20 eV below the conduction-band bottom. It takes more than one electron at once (negative U), and there the charge 0 lies 0.18 eV higher by a hydrogen-like estimate.", "Counting from the valence-band top, the study from r²SCAN+rVV10's energies, in the same gap, has (+1/−1) at 1.36 eV.", "At a charge of +1, it has 1 Se at 1.55 Å. At a charge of −1, it has 2 Si at 1.74 to 1.78 Å."]}, "run_times": {"this_property": ["Our DFT code, r²SCAN single point, 2 runs (10 atoms): 7 s (4×4×4 k-mesh) and 15 s (192 k-points) on 4 vCPUs (Intel Xeon).", "Our DFT code, r²SCAN single point with band energies, 4 runs (10 atoms): from 7 s (4×4×4 k-mesh, bands at 15 k-points) to 13 s (4×4×4 k-mesh, bands at 55 k-points) on 4 vCPUs, summing to 40 s.", "Our DFT code, HSE06 single point with band energies (10 atoms, 4×4×4 k-mesh, bands at 3 k-points): 64 s on 16 vCPUs (AMD EPYC).", "Our DFT code, r²SCAN DFPT Γ-point phonons, permittivity and Born charges with their ground state (10 atoms, 4×4×4 k-mesh, 6×6×6 k-mesh for the density and further k-points of its own for the field's response): 80 s on 16 vCPUs (AMD EPYC).", "pydefect, finite-size charge corrections, 16 runs: 2 to 4 s each on 4 vCPUs (AMD EPYC), summing to 42 s.", "Its runs, timed or not, include those on the perfect crystal, and the semilocal search for the defect's structures."]}}